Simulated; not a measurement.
{"formula": "Tl2NiNp3O12", "space_group": "C2/m", "property": "effective masses", "method": {"name": "r²SCAN without spin–orbit coupling or phonons, as the bare bands' conductivity masses, averaged over each edge's carriers at 300 K", "program": "The DFT code and BoltzTraP2 26.3.1"}, "notes": ["A carrier's mass is the harmonic mean over directions.", "The distance to the next band is the least at one k-point, among the states within 0.1 eV of the edge.", "A density-of-states mass is that of one band with both spins which would hold as many carriers.", "The moments are held in their order, which a real crystal may have lost at 300 K. Another order, even of nearly the same energy, can halve or double a heavy mass.", "Values are capped at 50 mₑ. A heavier mass is only rough, and the interpolation's noise can make it far too light.", "In reality an actinide's 5f bands are much changed by spin–orbit coupling and by correlation, which are left out, so the figures for any edge that is made of them are only a rough guide.", "Coordinates of k are in the reciprocal axes of the conventional cell.", "The remaining notes are on the crystal's structure and ground state.", "A partly filled 5f shell has several states in r²SCAN, and a calculation can end in one that is up to 0.1 eV per atom above the lowest, with another gap and another ranking of the magnetic orders. An order of the 5f electrons can distort a crystal far more here than it really does: in our tests it strained a cubic one by 3.5%.", "The ground state's moments on neptunium are the spins alone, without the orbital moments that spin–orbit coupling brings. The real moments on neptunium, and their order, may be quite different, or they may vanish.", "r²SCAN puts the filled 5f levels of neptunium too high and the empty ones too low, so the real gap may be much wider than r²SCAN's, as it was by 1.5 to 2 eV in our tests of three dioxides.", "The ground state's two gaps alone don't show whether spin–orbit coupling has inverted the bands.", "With spin–orbit coupling a gap in r²SCAN is usually too narrow, unless the bands are inverted, so it needn't be nearer the real one than the gap without.", "r²SCAN can choose the wrong magnetic order, or give one to a crystal that really has none."], "caution": "Some of these results are doubtful; see the notes after them.", "values": {"electron_mass_mₑ": "over 50", "electron_masses_by_direction_mₑ": {"along b": 24, "at 12° from c": "over 50", "at 12° from the normal to the bc plane": "over 50"}, "electron_density_of_states_mass_mₑ": 15, "effective_density_of_conduction_states_at_300_K_per_cm3": 1.5e+21, "conduction_bottom_at": "zone-boundary point k = (0, 0, 0.5)", "distance_to_the_next_conduction_band_of_its_spin_eV": 0.0, "distance_to_the_conduction_bottom_of_the_other_spin_eV": 0.04, "hole_mass_mₑ": "over 50", "hole_masses_by_direction_mₑ": {"at 2° from a": "over 50", "along b": "over 50", "at 2° from the normal to the ab plane": "over 50"}, "hole_density_of_states_mass_mₑ": 19, "effective_density_of_valence_states_at_300_K_per_cm3": 2.1e+21, "valence_top_at": "zone-boundary point k = (0, 0, 0.5)", "distance_to_the_next_valence_band_of_its_spin_eV": 0.35, "distance_to_the_valence_top_of_the_other_spin_eV": 0.21}, "structure": {"cell": {"a": 12.375, "b": 7.898, "c": 7.32, "beta": 120.22}, "sites": [["Tl", "4i", 0.3261, 0, 0.4974], ["Ni", "2a", 0, 0, 0], ["Np", "2c", 0, 0, 0.5], ["Np", "4e", 0.25, 0.25, 0], ["O", "4i", 0.0608, 0, 0.3103], ["O", "4i", 0.3183, 0, 0.0746], ["O", "8j", 0.1262, 0.1821, 0.0577], ["O", "8j", 0.1347, 0.1955, 0.6815]], "relaxed_in": "r²SCAN", "starting_structure": "a calculated one from the Alexandria database"}, "ground_state": {"method": "r²SCAN", "program": "dft", "energy_above_hull_meV_per_atom": 71, "magnetic_order": "ferromagnetic"}, "notes_on_the_results": {"notes": ["Electrons, whose edge lies at the zone-boundary point k = (0, 0, 0.5): 23.9 mₑ along b, 78 at 12° from c and 400 at 12° from the normal to the bc plane, with a harmonic mean of 52. Their density-of-states mass, that of one band with both spins which would hold as many carriers as all their valleys do, is 15.2 mₑ. At the edge's own wavevector, the next band of its spin lies 0.09 eV higher. Among the states within 0.1 eV of the edge, that vertical distance falls to zero. The other spin's edge lies about 0.04 eV higher.", "Holes, whose edge lies at the zone-boundary point k = (0, 0, 0.5): 410 mₑ at 2° from a, 540 along b and 2900 at 2° from the normal to the ab plane, with a harmonic mean of 640. Their density-of-states mass, that of one band with both spins which would hold as many carriers as all their valleys do, is 19.3 mₑ. At the edge's own wavevector, the next band of its spin lies 0.43 eV lower. Among the states within 0.1 eV of the edge, that vertical distance falls to about 0.35 eV. The other spin's edge lies about 0.21 eV lower.", "HSE06 puts the conduction bottom at zone-boundary point k = (1, 0, −0.5), so the electrons' masses may differ from these.", "HSE06 puts the valence top at Γ, so the holes' masses may differ from these.", "The gap of these bands, 0.65 eV, is well under HSE06's, 2.50, so their edges may be other states than the real ones, or have other shapes.", "The remaining notes are on the crystal's structure and ground state.", "The crystal's relaxation began in space group R-3m with 18 atoms in the primitive cell, and didn't keep that symmetry."], "on_the_method": {"known_error": "We have no test on magnets or on bands as narrow as its electrons' and holes', whose masses depend strongly on the functional, and whose real carriers often hop as small polarons."}}, "run_times": {"this_property": ["r²SCAN single point with band energies, 4 runs (18 atoms, 5×5×5 k-mesh, spin-polarised): from 49 s (bands at 55 k-points) to 2.1 min (bands at 320 k-points) on 16 vCPUs (Intel Xeon), summing to 5.9 min.", "BoltzTraP2, band interpolation and Boltzmann transport (18 atoms, 13 bands, 140 irreducible k-points): 7 s on 4 vCPUs (AMD EPYC).", "Together these used 95 vCPU-minutes."]}}